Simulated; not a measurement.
{"formula": "GdPdSi", "space_group": "Pmmn", "property": "magnetic ground state among collinear orders", "method": {"name": "r²SCAN", "program": "dft", "known_error": "On compounds whose moments are Gd's in our tests, it told rightly whether a magnet has a net moment or is an antiferromagnet in 74 of 88, and gave a net moment to 14 of the 68 antiferromagnets. Its competing phases and elements may have used any of our builds. Put on one zero, their energies agreed within 0.13 meV per atom in nine of ten, but about one magnetic run in fifty ended in another state."}, "notes": ["The moments are spins alone, and a site's is that within a sphere whose radius is about 0.4 of its atom's shortest bond.", "A label such as Gd1 counts that element's sites, in the structure's order.", "r²SCAN can choose the wrong magnetic order in a metal."], "caution": "Some of these results are doubtful; see the notes after them.", "values": {"magnetic_order": "antiferromagnetic", "kind_of_order_is_decided_in_this_method": false, "net_moment_μB_per_formula_unit": 0.0, "site_moments_μB": {"Gd1": [7.08, -7.08], "Gd2": [7.11, -7.11], "Gd3": [7.06, -7.06], "Pd2": [0.03, -0.03], "Si1": [0.03, -0.03]}, "list_of_orders": [{"order": "the ground state's order (spins opposed in none of the Gd1–Gd3 pairs at 3.57 Å, all of the Gd2–Gd3 pairs at 3.62 Å and all of the Gd3–Gd3 pairs at 3.81 Å)", "energy_meV_per_magnetic_atom": -10.3}, {"order": "spins opposed in none of the Gd1–Gd3 pairs at 3.57 Å, all of the Gd2–Gd3 pairs at 3.62 Å and none of the Gd3–Gd3 pairs at 3.81 Å", "energy_meV_per_magnetic_atom": -9.1}, {"order": "spins opposed in 1/4 of the Gd1–Gd3 pairs at 3.57 Å, 3/4 of the Gd2–Gd3 pairs at 3.62 Å and half of the Gd3–Gd3 pairs at 3.81 Å", "energy_meV_per_magnetic_atom": -7.9}, {"order": "spins opposed in all of the Gd1–Gd3 pairs at 3.57 Å, none of the Gd2–Gd3 pairs at 3.62 Å and half of the Gd3–Gd3 pairs at 3.81 Å", "energy_meV_per_magnetic_atom": -6.7}, {"order": "parallel spins", "energy_meV_per_magnetic_atom": 0}]}, "structure": {"origin_choice": 2, "cell": {"a": 4.348, "b": 14.148, "c": 7.464}, "sites": [["Gd", "2a", 0.25, 0.25, 0.1991], ["Gd", "2b", 0.25, 0.75, 0.2077], ["Gd", "4e", 0.25, 0.0025, 0.2904], ["Pd", "4e", 0.25, 0.1416, 0.5764], ["Pd", "4e", 0.25, 0.5945, 0.9185], ["Si", "4e", 0.25, 0.1032, 0.9078], ["Si", "4e", 0.25, 0.6588, 0.5901]], "relaxed_in": "r²SCAN", "starting_structure": "a calculated one from the Open Quantum Materials Database"}, "ground_state": {"method": "r²SCAN", "program": "dft", "energy_above_hull_meV_per_atom": 0}, "notes_on_the_results": {"notes": ["By their coarse meshes of k-points, the list's energies can be several meV off.", "The magnetic order is undecided, since the lowest states are too close to rank with confidence. One of them has a net moment of 1.8 μB per formula unit, and the values are for another. Spins are parallel out to 3.57 Å, and opposed in all of the Gd2–Gd3 pairs at 3.62 Å and in none of the Gd1–Gd2 pairs at 3.73 Å.", "This is the lowest state found from 58 collinear starts. The list's distances and energies, per Gd, are from rougher runs with fewer k-points, on the structure relaxed from parallel spins. With the full k-points, and relaxed only where that promised a gain, this state lies 10.4 meV per Gd below parallel spins. Relaxing this order promised next to no gain, so its structure is the one to which the parallel start relaxed. The list leaves out further states, from −7.3 up."]}}